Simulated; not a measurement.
{"formula": "Ba6Bi3P", "space_group": "P2_1/c", "property": "band gap under pressure", "method": {"name": "r²SCAN+rVV10, from cells of slightly less and more volume with the shape and atoms relaxed, at 0 K", "program": "dft", "known_error": "In our tests of r²SCAN on nine mostly stiff crystals without moments, the gap's dE/d ln V was on average 1.0 eV from the measured one and its dE/dP 7 meV per GPa, though a soft crystal's error per GPa can be many times that."}, "notes": ["The remaining notes are on the crystal's structure and ground state.", "The ground state's two gaps alone don't show whether spin–orbit coupling has inverted the bands.", "Without spin–orbit coupling, the gap in r²SCAN+rVV10 of a compound of Pb, Bi or Po can be far wider than the real one, as it is in PbTe and Bi₂Te₃.", "With spin–orbit coupling a gap in r²SCAN+rVV10 is usually too narrow, unless the bands are inverted, so it needn't be nearer the real one than the gap without."], "caution": "Some of these results are doubtful; see the notes after them.", "structure": {"cell": {"a": 8.452, "b": 9.137, "c": 14.662, "beta": 125.08}, "sites": [["Ba", "4e", 0.1306, 0.1784, 0.4348], ["Ba", "4e", 0.2578, 0.6986, 0.4299], ["Ba", "4e", 0.4022, 0.069, 0.2613], ["Bi", "2a", 0, 0, 0], ["Bi", "4e", 0.221, 0.0812, 0.7491], ["P", "2d", 0.5, 0, 0.5]], "relaxed_in": "r²SCAN+rVV10", "starting_structure": "a calculated one from the Alexandria database"}, "values": {"gap_slope_with_pressure_meV_per_GPa": 24.9, "gap_slope_with_log_volume_eV": -0.6, "least_direct_gap_slope_with_log_volume_eV": -0.48, "hydrostatic_bulk_modulus_GPa": 24.0}, "ground_state": {"method": "r²SCAN+rVV10", "program": "dft", "energy_above_hull_meV_per_atom": 51, "band_gap_eV": 0.81, "band_gap_with_spin_orbit_eV": 0.54, "magnetic_order": "none"}, "notes_on_the_results": {"notes": ["With 2% less and more volume (steps of 0.02 in ln V), and the shape and atoms relaxed, the pressure changes by +0.50 and −0.47 GPa, which is a bulk modulus of 24.0 GPa. Each 1% of volume changes a by 0.35%, b by 0.13% and c by 0.50%, and the angles too.", "The r²SCAN+rVV10 gap changes by +10 meV when squeezed and by −14 meV when stretched, so dE/d ln V is −0.60 eV and dE/dP is 24.9 meV per GPa.", "The least direct gap changes by +6 meV when squeezed and by −13 meV when stretched, so its dE/d ln V is −0.48 eV and its dE/dP is 20.0 meV per GPa. The two sides differ, so that slope is rough.", "A slope of under 1 eV in the volume is within the method's error, so even its sign is unsure.", "Spin–orbit coupling may invert the bands, and these values, which leave it out, could then be far off."]}, "run_times": {"this_property": ["r²SCAN+rVV10 relaxation in a fixed cell, 9 runs (20 atoms, 54 k-points): from 19 s (1 step) to 47 s (4 steps) on 16 vCPUs (AMD EPYC), summing to 4.8 min.", "r²SCAN+rVV10 single point with band energies, 3 runs (20 atoms): from 14 s (36 k-points, bands at 21 k-points) to 28 s (24 k-points, bands at 34 k-points) on 16 vCPUs (AMD EPYC), summing to 64 s.", "Together these used 94 vCPU-minutes."]}}